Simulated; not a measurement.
{"formula": "MoCoGa", "space_group": "F-43m", "property": "effective masses", "method": {"name": "r²SCAN without spin–orbit coupling or phonons, as the bare bands' conductivity masses, averaged over each edge's carriers at 300 K", "program": "The DFT code and BoltzTraP2 26.3.1", "known_error": "Our tests don't cover masses that fail their checks, or that are from a gap under 0.1 eV."}, "notes": ["Carrier masses, by BoltzTraP2 on the DFT code's bands in r²SCAN without spin–orbit coupling, whose gap is 0.07 eV. They are averaged over the carriers in all of a band edge's valleys at 300 K, with one relaxation time. The figures in these notes are only a guide, and aren't given as values.", "The remaining notes are on the crystal's structure and ground state.", "r²SCAN puts the magnetic metals Cr, Fe and Co too low in energy beside many of their compounds, so one that has been made can seem unstable, most of all where that element is among its competing phases.", "In an intermetallic compound, boride, carbide or silicide of a transition metal, the gap in r²SCAN can be too wide as well as too narrow."], "caution": "Some of these results are doubtful; see the notes after them.", "structure": {"cell": {"a": 5.581}, "sites": [["Mo", "4a", 0, 0, 0], ["Co", "4c", 0.25, 0.25, 0.25], ["Ga", "4b", 0.5, 0.5, 0.5]], "relaxed_in": "r²SCAN", "starting_structure": "a calculated one from the Alexandria database"}, "values": {"electron_mass_mₑ": null, "hole_mass_mₑ": null}, "ground_state": {"method": "r²SCAN", "program": "dft", "energy_above_hull_meV_per_atom": 86, "magnetic_order": "none"}, "notes_on_the_results": {"notes": ["Electrons, whose edge lies at X: 0.060 mₑ in all directions. Their density-of-states mass, with all bands and valleys, is 0.21 mₑ. At the edge's own wavevector, the next band lies 0.69 eV higher. Among the states within 0.1 eV of the edge, that vertical distance falls to about 0.59 eV.", "Holes, whose edge lies at W: 0.28 mₑ in all directions. Their density-of-states mass, with all bands and valleys, is 2.49 mₑ. At the edge's own wavevector, the next band lies 1.90 eV lower. Among the states within 0.1 eV of the edge, that vertical distance falls to zero.", "With a gap under 0.1 eV the masses are unsure, since a slight error in the levels could close it, or change a light mass greatly."]}, "run_times": {"this_property": ["r²SCAN single point with band energies, 7 runs (3 atoms, 8×8×8 k-mesh): from 4 s (bands at 1 k-point) to 13 s (bands at 320 k-points) on 4 vCPUs (Intel Xeon), summing to 60 s.", "BoltzTraP2, band interpolation and Boltzmann transport (3 atoms, 3 bands, 620 irreducible k-points): 50 s on 4 vCPUs (Intel Xeon).", "Together these used 7.3 vCPU-minutes."]}}